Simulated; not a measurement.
{"formula": "Y2S3", "space_group": "Pnma", "property": "point defect", "of": {"defect": "interstitial H"}, "method": {"name": "HSE06 supercell at one k-point, with the atoms held where r²SCAN left them after a search in PBEsol, and corrected for its size", "program": "VASP 6.6.1, with our DFT code for the band gap and the permittivities, and pydefect 0.10.1 for the correction", "known_error": "Hydrogen's levels were 0.09 eV from measured ones on average in eight semiconductors."}, "notes": ["Charges from +1 to −1 were calculated, in a supercell of 60 atoms whose images lie 10.5 Å apart. There, at one mean-value k-point, away from Γ, VASP relaxed twelve defect structures with PBEsol, and then, with r²SCAN, the best at each charge that the defect held. A relaxation stops, often at its first step in the second functional, once it is predicted to gain under 4 meV more in the first or 8 meV in the second, and that gain is counted. One that runs out of steps may have up to 50 meV left. The size correction (after Kumagai and Oba) uses a static permittivity of 16.5 to 18.2 by axis.", "Only its likeliest places were calculated, so a lower one may have been missed. Only the nearest neighbours are listed, so longer bonds may be left out.", "The remaining notes are on the crystal's structure and ground state.", "A real form can lie above another if it is made at high pressure or temperature. DFT can also misrank two forms, as r²SCAN puts rutile above anatase, and hcp Co above bcc."], "caution": "The crystal's structure or ground state is in some doubt; see the notes after the results.", "structure": {"cell": {"a": 10.638, "b": 3.872, "c": 10.512}, "sites": [["Y", "4c", 0.0099, 0.25, 0.1869], ["Y", "4c", 0.1916, 0.25, 0.5046], ["S", "4c", 0.1188, 0.25, 0.9445], ["S", "4c", 0.273, 0.25, 0.1949], ["S", "4c", 0.4535, 0.25, 0.8729]], "relaxed_in": "r²SCAN", "starting_structure": "a calculated one from the Materials Project"}, "values": {"host_band_gap_eV": 1.45, "stable_charges": [1, -1], "transition_levels": [{"charges": "+1/-1", "above_valence_band_eV": 1.25, "below_conduction_band_eV": 0.21}]}, "ground_state": {"method": "r²SCAN", "program": "our DFT code", "energy_above_hull_meV_per_atom": 17, "magnetic_order": "none"}, "notes_on_the_results": {"notes": ["VASP then ran HSE06 on two of the defect's structures and on the perfect cell, with the atoms held. Those are the states that were stable in r²SCAN or might become so, and the hybrid hasn't tested any other charge. The valence-band top is the perfect cell's highest level, moved by r²SCAN's step from its k-point to the true top, and the gap of 1.5 eV is HSE06's by our DFT code.", "As the Fermi level rises through the gap, the defect's charge goes from +1 to −1. (+1/−1) lies 1.25 eV above the valence-band top and 0.21 eV below the conduction-band bottom. It takes more than one electron at once (negative U), and there the charge 0 lies 0.18 eV higher by a hydrogen-like estimate.", "Counting from the valence-band top, the study from r²SCAN's energies, in the same gap, has (+1/−1) at 1.23 eV.", "At a charge of +1, it has 1 S at 1.39 Å. At a charge of −1, it has 3 Y at 2.16 to 2.19 Å.", "The remaining notes are on the crystal's structure and ground state.", "The crystal lies 17 meV per atom above another structure of this formula, one built by analogy with a form of Tm₂S₃, in space group Ia-3.", "Another structure of this formula, a measured one (COD 4030479) in space group P2_1/m, lies 7 meV per atom below the crystal.", "At its size, the gap in r²SCAN is typically 20 to 40% too narrow, by our tests, and can be under half the real one."]}, "run_times": {"this_property": ["Our DFT code, r²SCAN single point (20 atoms, 24 k-points): 11 s on 4 vCPUs (Intel Xeon).", "Our DFT code, HSE06 single point (20 atoms, 32 k-points): 57 s on 32 vCPUs (Intel Xeon).", "Our DFT code, r²SCAN single point with band energies (20 atoms, 48 k-points, bands at 4 k-points): 18 s on 4 vCPUs (Intel Xeon).", "Our DFT code, r²SCAN DFPT Γ-point phonons, permittivity and Born charges with their ground state (20 atoms, 72 k-points, further k-points of its own for the field's response): 2.7 min on 16 vCPUs (AMD EPYC).", "pydefect, finite-size charge corrections, 14 runs: 2 s each on 4 vCPUs, summing to 28 s.", "Its runs, timed or not, include those on the perfect crystal, and the semilocal search for the defect's structures."]}}